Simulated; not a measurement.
{"formula": "Y3Ni3Si", "space_group": "C2/m", "property": "electric field gradients and quadrupole couplings", "method": {"name": "r²SCAN", "program": "our DFT code", "known_error": "In our tests on 74 crystals, 83 quadrupole couplings of various elements lay typically 10% from the measured ones, and within 25% four times in five, though small ones can be far off."}, "notes": ["The gradients are for atoms at rest. Vzz is the tensor's principal value of largest size. A coupling is the size of eQVzz/h, for the isotope's tabulated quadrupole moment Q (Stone, IAEA, INDC(NDS)-0833, 2021). A site's number counts its element's sites in the structure's order."], "caution": "Some of these results are doubtful; see the notes after them.", "structure": {"cell": {"a": 10.236, "b": 3.916, "c": 14.064, "beta": 108.53}, "sites": [["Y", "4i", 0.0211, 0, 0.3851], ["Y", "4i", 0.105, 0, 0.9231], ["Y", "4i", 0.2417, 0, 0.2268], ["Ni", "4i", 0.3186, 0, 0.4654], ["Ni", "4i", 0.3993, 0, 0.9242], ["Ni", "4i", 0.4564, 0, 0.7657], ["Si", "4i", 0.2633, 0, 0.6133]], "relaxed_in": "r²SCAN", "starting_structure": "a calculated one from the Alexandria database"}, "values": {"sites": {"Y1": {"Vzz_1e21_V_per_m2": 5.35, "asymmetry": 0.36}, "Y2": {"Vzz_1e21_V_per_m2": 2.89, "asymmetry": 0.42}, "Y3": {"Vzz_1e21_V_per_m2": 3.7, "asymmetry": 0.49}, "Ni1": {"Vzz_1e21_V_per_m2": 2.07, "asymmetry": 0.93, "Vzz_axis": "at 64° to its shortest bond (to Si)", "isotope": "61Ni", "quadrupole_coupling_size_MHz": 8.13, "highest_NQR_line_MHz": 4.61}, "Ni2": {"Vzz_1e21_V_per_m2": -2.6, "asymmetry": 0.91, "Vzz_axis": "at 36° to its shortest bond (to Ni)", "isotope": "61Ni", "quadrupole_coupling_size_MHz": 10.2, "highest_NQR_line_MHz": 5.75}, "Ni3": {"Vzz_1e21_V_per_m2": -3.56, "asymmetry": 0.96, "Vzz_axis": "at 25° to its shortest bond (to Si)", "isotope": "61Ni", "quadrupole_coupling_size_MHz": 14.0, "highest_NQR_line_MHz": 7.98}, "Si": {"Vzz_1e21_V_per_m2": 0.83, "asymmetry": 0.98}}}, "ground_state": {"method": "r²SCAN", "program": "our DFT code", "energy_above_hull_meV_per_atom": 29, "magnetic_order": "none"}, "notes_on_the_results": {"notes": ["By Löwdin's projections, Ni1's d orbitals hold 8.88 electrons, and dxy + dx²−y² − (dxz + dyz)/2 − dz² is +0.08, with z along the axis of Vzz; Ni2's d orbitals hold 8.91 electrons, and dxy + dx²−y² − (dxz + dyz)/2 − dz² is +0.02, with z along the axis of Vzz; Ni3's d orbitals hold 8.89 electrons, and dxy + dx²−y² − (dxz + dyz)/2 − dz² is +0.05, with z along the axis of Vzz. These counts move charge from anions to cations, so they compare only between sites with like neighbours, and to about 0.03 electron. A positive imbalance makes Vzz more positive, but uneven p orbitals, which aren't counted, often outweigh it.", "The gradient at Ni1, Ni2 and Ni3 is less sure than the known error says. In our repeats of gradients over 0.3 × 10²¹ V/m² that passed our other checks, our DFT code's and VASP's sizes differed by over a quarter at 17 of 48 sites of Ni and 12 of 44 of Ir, against 4% of all others.", "At Y1, Y2, Y3 and Si, a coarser mesh of k-points may change the gradient by up to a quarter, or by 0.04 × 10²¹ V/m² where it is small.", "Where the asymmetry is near 1, Vzz's sign and axis say little."]}, "run_times": {"this_property": ["Our DFT code, r²SCAN single point with electric field gradients, 2 runs (14 atoms): 23 s (400 k-points) and 40 s (800 k-points) on 16 vCPUs (AMD EPYC).", "Our DFT code, r²SCAN single point (14 atoms, 400 k-points): 32 s on 16 vCPUs (AMD EPYC).", "Together these used 25 vCPU-minutes."]}}